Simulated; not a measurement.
{"formula": "CdZnTe2", "space_group": "Cm", "property": "point defect", "of": {"defect": "interstitial Te"}, "method": {"name": "HSE06 supercell at one k-point, with the atoms held where r²SCAN+rVV10 left them after a search in PBEsol, and corrected for its size", "program": "VASP 6.6.1, with our DFT code for the band gap and the permittivities, and pydefect 0.10.1 for the correction"}, "notes": ["Charges from +2 to −2 were calculated, in a supercell of 48 atoms whose images lie 10.6 Å apart. There, at one mean-value k-point, away from Γ, VASP relaxed 16 defect structures with PBEsol, and then, with r²SCAN+rVV10, the best at each charge that the defect held. A relaxation stops, often at its first step in the second functional, once it is predicted to gain under 4 meV more in the first or 8 meV in the second, and that gain is counted. One that runs out of steps may have up to 50 meV left. The size correction (after Kumagai and Oba) uses a static permittivity of 10.0 to 10.6 by axis.", "Each charge's spin was chosen at a k-point that splits degenerate levels, and in PBEsol unless another came close there, so a higher one may be the true one. Only its likeliest places were calculated, so a lower one may have been missed. Only the nearest neighbours are listed, so longer bonds may be left out.", "The remaining notes are on the crystal's structure and ground state.", "The gap in r²SCAN+rVV10 is typically 20 to 30% too narrow, by our tests.", "With spin–orbit coupling a gap in r²SCAN+rVV10 is usually too narrow, so it needn't be nearer the real one than the gap without."], "structure": {"cell": {"a": 16.469, "b": 4.433, "c": 7.714, "beta": 117.39}, "sites": [["Cd", "2a", 0, 0, 0], ["Cd", "2a", 0.2414, 0, 0.9093], ["Zn", "2a", 0.4921, 0, 0.4873], ["Zn", "2a", 0.7496, 0, 0.4172], ["Te", "2a", 0.0501, 0, 0.6985], ["Te", "2a", 0.3097, 0, 0.3185], ["Te", "2a", 0.5676, 0, 0.248], ["Te", "2a", 0.8088, 0, 0.7966]], "relaxed_in": "r²SCAN+rVV10", "starting_structure": "a calculated one from the Alexandria database"}, "values": {"host_band_gap_eV": 1.84, "stable_charges": [1, 0], "transition_levels": [{"charges": "+1/0", "above_valence_band_eV": 0.35, "below_conduction_band_eV": 1.49}]}, "ground_state": {"method": "r²SCAN+rVV10", "program": "our DFT code", "energy_above_hull_meV_per_atom": 19, "magnetic_order": "none"}, "notes_on_the_results": {"notes": ["VASP then ran HSE06 on three of the defect's structures and on the perfect cell, with the atoms held. Those are the states that were stable in r²SCAN or might become so, and the hybrid hasn't tested any other charge. The valence-band top is the perfect cell's highest level, moved by r²SCAN's step from its k-point to the true top, and the gap of 1.8 eV is HSE06's by our DFT code. These values leave out spin–orbit coupling, which narrows the ground state's gap by 0.25 eV.", "As the Fermi level rises through the gap, the defect's charge goes from +1 to 0. (+1/0) lies 0.35 eV above the valence-band top and 1.49 eV below the conduction-band bottom. No negative state was found to be stable in the gap (though the crossing (0/−2) lies only 0.35 eV inside the conduction band).", "Counting from the valence-band top, the study from r²SCAN+rVV10's energies, in the same gap, has (+1/0) at 0.35 eV.", "At a charge of 0, it has 1 Zn at 2.54 Å, 1 Te at 2.88 Å and 2 Cd at 2.97 to 3.02 Å, and one Te atom has moved 1.5 Å away from it. At a charge of +1, with one unpaired electron and 61% of the atoms' spin on two Te, it has 1 Zn at 2.59 Å, 1 Te at 2.83 Å and 2 Cd at 3.04 Å, and one Te atom has moved 1.6 Å away from it.", "The remaining notes are on the crystal's structure and ground state.", "Another structure of this formula, one from the Materials Project in space group I-42d, lies 15 meV per atom below the crystal."], "on_the_method": {"known_error": "This sort of defect wasn't checked systematically, but donors' levels deeper than 0.1 eV were 0.3 eV from measured ones on average, and anion vacancies' 0.5 eV."}}, "run_times": {"this_property": ["Our DFT code, r²SCAN single point, 2 runs (8 atoms): 11 s (45 k-points) and 26 s (160 k-points) on 4 vCPUs (AMD EPYC).", "Our DFT code, r²SCAN single point with band energies, 2 runs (8 atoms, 45 k-points): 12 s (bands at 5 k-points) and 32 s (bands at 92 k-points) on 4 vCPUs (AMD EPYC).", "Our DFT code, HSE06 single point (8 atoms, 72 k-points): 2.5 min on 16 vCPUs (AMD EPYC).", "Our DFT code, r²SCAN single point with band energies (8 atoms, 80 k-points, bands at 4 k-points): 19 s on 4 vCPUs (AMD EPYC).", "Our DFT code, r²SCAN DFPT Γ-point phonons, permittivity and Born charges with their ground state (8 atoms, 96 k-points, 450-point k-mesh for the density and further k-points of its own for the field's response): 2.1 min on 16 vCPUs (AMD EPYC).", "pydefect, finite-size charge corrections, 17 runs: 2 to 3 s each on 4 vCPUs (AMD EPYC), summing to 42 s.", "Its runs, timed or not, include those on the perfect crystal, and the semilocal search for the defect's structures."]}}